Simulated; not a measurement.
{"material": "amorphous Ta₅₅Ge₂₅Si₁₄Nb₆ oxide", "family": "optical oxide films and glasses", "design": {"base": "Ta", "second": "Ge", "second_percent": 25, "third": "Si", "third_percent": 14, "fourth": "Nb", "fourth_percent": 6}, "nominal_atomic_percent": {"Ge": 7.56, "Nb": 1.82, "O": 69.74, "Si": 4.24, "Ta": 16.64}, "method": "One cell of this glass, which learned potentials quenched from the melt and DFT then relaxed. One cell's values scatter about the glass's. Springs kept the hot anions from pairing. So fast a quench leaves more disorder than a real glass has, and the composition may really crystallise or unmix. VASP then calculated the cells in r²SCAN+rVV10 at one k-point, without spin. A cell counts as relaxed if no force is over 0.15 eV/Å. A learned potential proposes how the ions follow a strain or a field, and directions in which it slides are pinned. That can leave one cell's modulus a fifth too high. The moduli are Voigt's averages, an upper bound. Neighbours are counted within 1.32 times the cation's usual distance to its three nearest anions, and their means are over the cations. The mean bond length averages each kind of bond's median. The formation energy is from the elements' crystals and molecules, whose runs had their own cutoff and k-meshes, with no correction. The electrons' responses are plain r²SCAN's. The spectrum is of independent electrons on a finer mesh, with the empty bands raised by HSE06's shift. Tauc's line is fitted where α is 30,000 to 200,000 per cm, and no gap is given where it ends well below the cells' lowest transitions. The index is at 633 nm, from ε∞ in a finite field, with that spectrum's dispersion.", "check_against_measurements": {"summary": "Against measurements on dense films and bulk glasses of oxides and oxynitrides, this method's mean error, and its root-mean-square error in a change, were: density 1% low and 5% (45 cases); Young's modulus 18% low and 21% (29 cases); index 1% high and 3% (34 cases); dielectric constant κ 3% low and 37% (76 cases); Tauc gap 13% low and 23% (31 cases, and 1 with no value). Over amorphous materials of all sorts, they were 1% high and 2% for 50 bond lengths, and 1% high and 13% for 53 coordination numbers. No formation energy or thermal conductivity was compared.", "properties": {"density": {"bar": "met", "least_change_taken_as_resolved": "12%"}, "Young's modulus": {"bar": "missed, with an error in a change of 21% (23% among films), against a bar of 11% and 64% for predicting no change", "least_change_taken_as_resolved": "26%"}, "refractive index": {"bar": "missed, with an error in a change of 4.1% among films, against a bar of 3.5% and 19% for predicting no change", "least_change_taken_as_resolved": "7%"}, "dielectric constant κ": {"bar": "missed, with an error in a change of 37% (45% among films), against a bar of 15% and 90% for predicting no change", "least_change_taken_as_resolved": "57%"}, "Tauc gap": {"bar": "missed, with an error in a change of 23%, against a bar of 9% and 39% for predicting no change", "least_change_taken_as_resolved": "26%"}, "mean bond length": {"bar": "missed, with an error in a change of 2.7% among films, against a bar of 2% and 22% for predicting no change", "least_change_taken_as_resolved": "4%"}, "mean coordination number": {"bar": "missed, with an error in a change of 13% (15% among films), against a bar of 10% and 69% for predicting no change", "least_change_taken_as_resolved": "17%"}}}, "atoms_in_the_cell": {"Ge": 8, "Nb": 2, "O": 69, "Si": 4, "Ta": 16}, "density_g_per_cm3": 5.887, "youngs_modulus_gpa": 84.85, "mean_coordination": 5.0, "mean_bond_length_angstrom": 1.869, "formation_energy_ev_per_atom": -2.686, "static_dielectric_constant": 13.103, "refractive_index": 1.944, "tauc_gap_ev": 4.591, "bulk_modulus_gpa": 52.544, "shear_modulus_gpa": 34.467, "electronic_dielectric_constant": 3.645, "hse06_gap_between_levels_at_gamma_ev": 4.744, "failures": [], "structure_from_the_learned_potential": {"cubic_cell_side_angstrom": 11.171, "positions_angstrom": {"Ge": [[0.038, 5.006, 7.766], [2.155, 9.26, 5.629], [4.532, 1.431, 3.344], [4.391, 7.058, 9.382], [1.732, 7.832, 8.204], [10.548, 0.387, 0.715], [3.256, 7.031, 3.278], [1.933, 1.021, 10.274]], "Nb": [[5.66, 10.345, 9.815], [7.392, 10.591, 4.464]], "O": [[9.433, 8.668, 1.756], [2.822, 3.739, 8.723], [9.184, 5.547, 11.104], [1.671, 1.294, 8.552], [6.287, 9.446, 3.172], [6.911, 10.239, 0.651], [6.801, 7.417, 1.024], [1.862, 6.202, 2.632], [0.555, 3.573, 6.946], [2.773, 7.833, 9.67], [11.059, 7.575, 3.926], [1.086, 10.066, 4.184], [9.338, 8.641, 7.641], [10.98, 11.168, 2.439], [3.993, 1.785, 7.007], [2.959, 0.643, 3.063], [8.4, 0.608, 5.5], [1.895, 4.783, 11.092], [8.97, 0.993, 0.705], [7.303, 10.022, 8.87], [6.347, 10.02, 5.929], [8.317, 1.673, 9.229], [4.324, 6.154, 7.859], [3.151, 3.991, 6.254], [7.335, 6.626, 7.68], [4.214, 4.095, 1.333], [10.653, 6.436, 1.641], [0.44, 9.268, 6.328], [9.711, 5.581, 7.174], [5.165, 3.472, 9.356], [11.016, 4.902, 3.711], [9.184, 3.205, 3.12], [4.583, 10.579, 8.334], [8.541, 7.874, 10.293], [3.381, 10.563, 5.692], [4.091, 7.996, 2.108], [6.566, 1.097, 7.337], [2.154, 10.489, 10.625], [10.645, 10.065, 10.951], [2.725, 7.91, 4.642], [5.308, 1.231, 1.831], [0.507, 9.044, 8.786], [1.526, 1.41, 5.571], [3.152, 2.104, 10.872], [9.1, 9.624, 4.195], [7.168, 2.86, 0.51], [7.723, 4.291, 9.046], [3.926, 3.03, 3.708], [0.961, 8.867, 1.63], [5.766, 8.147, 9.309], [0.51, 1.496, 0.03], [8.764, 2.973, 6.925], [10.039, 11.136, 7.655], [0.543, 2.386, 3.218], [4.651, 9.536, 0.034], [6.03, 0.963, 10.362], [7.936, 5.063, 5.213], [6.205, 3.973, 3.048], [10.964, 4.498, 9.417], [6.121, 4.131, 6.826], [0.415, 7.136, 10.587], [4.338, 5.685, 3.596], [2.834, 8.546, 7.121], [5.494, 0.804, 4.648], [1.222, 6.283, 7.646], [7.592, 0.624, 2.946], [8.231, 6.06, 2.573], [10.935, 3.881, 1.237], [4.424, 5.766, 10.514]], "Si": [[10.639, 9.632, 7.565], [0.306, 6.302, 3.028], [10.743, 3.579, 2.789], [4.595, 4.259, 2.887]], "Ta": [[4.934, 0.188, 6.551], [8.469, 1.201, 7.351], [0.008, 5.287, 11.096], [3.526, 4.0, 10.711], [4.415, 4.306, 7.569], [8.736, 7.049, 0.923], [2.111, 2.501, 7.136], [7.806, 8.174, 8.654], [7.905, 4.536, 3.499], [5.709, 8.822, 1.528], [10.591, 9.241, 3.136], [7.945, 4.821, 7.219], [6.929, 2.778, 9.864], [1.003, 8.968, 10.98], [7.107, 0.906, 1.171], [1.312, 0.784, 3.84]]}}, "structure_relaxed_by_dft": {"cubic_cell_side_angstrom": 11.123, "positions_angstrom": {"Ge": [[0.023, 4.988, 7.708], [2.172, 9.23, 5.617], [4.511, 1.387, 3.329], [4.387, 7.017, 9.369], [1.727, 7.784, 8.176], [10.521, 0.378, 0.694], [3.23, 6.972, 3.271], [1.959, 0.996, 10.211]], "Nb": [[5.641, 10.335, 9.807], [7.379, 10.571, 4.474]], "O": [[9.361, 8.613, 1.762], [2.783, 3.715, 8.682], [9.123, 5.508, 11.006], [1.685, 1.249, 8.49], [6.249, 9.442, 3.191], [6.897, 10.205, 0.642], [6.746, 7.401, 0.998], [1.837, 6.137, 2.628], [0.513, 3.547, 6.873], [2.762, 7.784, 9.651], [10.991, 7.508, 3.924], [1.096, 9.988, 4.156], [9.295, 8.643, 7.575], [10.928, 11.101, 2.424], [4.016, 1.88, 6.988], [2.984, 0.526, 3.045], [8.38, 0.661, 5.49], [1.873, 4.72, 11.04], [8.953, 1.011, 0.678], [7.285, 10.033, 8.847], [6.338, 10.02, 5.975], [8.352, 1.748, 9.222], [4.308, 6.097, 7.858], [3.072, 4.002, 6.196], [7.246, 6.66, 7.575], [4.193, 4.043, 1.341], [10.589, 6.389, 1.616], [0.461, 9.263, 6.311], [9.661, 5.639, 7.149], [5.135, 3.479, 9.305], [10.921, 4.842, 3.691], [9.13, 3.095, 3.133], [4.551, 10.618, 8.339], [8.51, 7.848, 10.216], [3.394, 10.547, 5.701], [4.073, 7.933, 2.101], [6.567, 1.163, 7.352], [2.165, 10.416, 10.58], [10.601, 9.998, 10.898], [2.739, 7.875, 4.636], [5.284, 1.207, 1.81], [0.497, 8.994, 8.762], [1.526, 1.376, 5.538], [3.196, 2.052, 10.821], [9.057, 9.589, 4.211], [7.156, 2.899, 0.528], [7.67, 4.351, 8.99], [3.824, 2.96, 3.695], [0.946, 8.793, 1.642], [5.736, 8.149, 9.286], [0.537, 1.487, 0.01], [8.745, 3.034, 6.898], [10.03, 0.009, 7.643], [0.59, 2.362, 3.163], [4.61, 9.541, 0.066], [6.041, 1.006, 10.32], [7.919, 5.081, 5.154], [6.133, 3.845, 3.106], [10.906, 4.433, 9.342], [6.091, 4.127, 6.748], [0.416, 7.071, 10.521], [4.305, 5.624, 3.606], [2.847, 8.515, 7.115], [5.505, 0.845, 4.656], [1.237, 6.239, 7.588], [7.583, 0.638, 2.941], [8.146, 5.936, 2.477], [10.826, 3.827, 1.214], [4.421, 5.748, 10.529]], "Si": [[10.607, 9.619, 7.544], [0.276, 6.239, 3.013], [10.671, 3.508, 2.771], [4.537, 4.19, 2.905]], "Ta": [[4.934, 0.239, 6.553], [8.471, 1.258, 7.345], [11.102, 5.227, 11.029], [3.521, 3.969, 10.662], [4.379, 4.246, 7.5], [8.671, 7.005, 0.895], [2.074, 2.489, 7.078], [7.76, 8.183, 8.586], [7.848, 4.446, 3.47], [5.674, 8.808, 1.543], [10.543, 9.177, 3.13], [7.889, 4.87, 7.149], [6.923, 2.823, 9.824], [1.018, 8.895, 10.937], [7.099, 0.928, 1.164], [1.322, 0.748, 3.794]]}}, "run_times": ["melt and quench on the learned potential PET-MAD-S 1.6 (with VASP's single points, to correct its pressure), 6 runs (96 to 99 atoms): 5,624 to 8,485 s each on 4 vCPUs (AMD EPYC).", "r²SCAN+rVV10 relaxation in VASP, 6 runs (96 to 99 atoms): 515 to 1,199 s each on 16 vCPUs (AMD EPYC, Intel Xeon).", "r²SCAN response to a field in VASP, 4 runs (96 to 99 atoms): 1,804 to 4,428 s each on 16 vCPUs (AMD EPYC).", "r²SCAN response to a field in VASP (again, by damped steps, as the Born charges had missed their sum rule) (99 atoms): 5,505 s on 16 vCPUs (AMD EPYC).", "r²SCAN+rVV10 force constants in VASP, 4 runs (96 to 99 atoms): 980 to 1,728 s each on 16 vCPUs (AMD EPYC).", "r²SCAN+rVV10 elastic constants in VASP, 6 runs (96 to 99 atoms): 1,131 to 2,653 s each on 16 vCPUs (AMD EPYC, Intel Xeon).", "HSE06 levels in VASP, 4 runs (96 to 99 atoms): 192 to 379 s each on 16 vCPUs (AMD EPYC, Intel Xeon).", "r²SCAN optical spectrum in VASP, 4 runs (96 to 99 atoms): 574 to 1,180 s each on 16 vCPUs (AMD EPYC)."]}